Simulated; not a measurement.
{"formula": "MgI2", "space_group": "R-3m", "property": "refractive index and optical absorption", "method": {"name": "r²SCAN with spin–orbit coupling, by independent particles, with the shift that would give HSE06's gap without the coupling, and without excitons, local fields or phonons", "program": "dft", "known_error": "In our tests it missed 15 measured gaps of compounds of Tl, Pb or Bi by 0.4 eV on average, mostly too low, and eight refractive indices were 4% too high."}, "notes": ["Each transition is smeared by 0.1 eV, which limits how well an onset is placed.", "Local fields would lower the index and the absorption most for light polarised perpendicular to its layers. In our tests on four layered semiconductors, that index less the one within the layers was 0.2 to 0.6 too high, so a large birefringence may be half the real one, and a small one many times too small or of the wrong sign.", "The onsets rest on HSE06's gap, which is too narrow in such halides, and leave out excitons, which lower a real edge and so take back part of that error. In our tests on five, that gap lay from 1.5 eV under the measured edge of absorption to 0.3 above it.", "The remaining notes are on the crystal's structure and ground state.", "The gap of a halide in r²SCAN+rVV10 is typically 25 to 35% too narrow, by our tests.", "With spin–orbit coupling a gap in r²SCAN+rVV10 is usually too narrow, so it needn't be nearer the real one than the gap without."], "values": {"refractive_index_at_long_wavelengths": 2.05, "electronic_permittivity": 4.19, "refractive_index_at_589_nm": 2.11, "refractive_index_at_589_nm_by_polarisation": {"across c": 2.12, "along c": 2.08}, "birefringence_at_long_wavelengths": 0.038, "birefringence_at_589_nm": 0.045, "abbe_number": 24, "onset_of_direct_absorption_at_1_per_μm_eV": 4.63, "onset_above_band_gap_eV": 0.76, "onset_of_direct_absorption_at_10_per_μm_eV": 5.34, "direct_absorption_at_589_nm_per_μm": 0, "efficiency_of_an_ideal_solar_cell_0.5_μm_thick_by_direct_absorption_percent": 0.0}, "structure": {"cell": {"a": 4.154, "c": 20.704}, "sites": [["Mg", "3a", 0, 0, 0], ["I", "6c", 0, 0, 0.2527]], "relaxed_in": "r²SCAN+rVV10", "starting_structure": "a calculated one from the Alexandria database"}, "ground_state": {"method": "r²SCAN+rVV10", "program": "dft", "energy_above_hull_meV_per_atom": 0, "magnetic_order": "none"}, "notes_on_the_results": {"notes": ["Every transition is moved up by 0.37 eV, which without the coupling would make the least direct gap 4.65 eV, as in HSE06. The coupling narrows r²SCAN's least direct gap by 0.32 eV, to 3.97 eV, which the shift makes 4.34 eV. It narrows r²SCAN's band gap by 0.34 eV, and the same change turns the 4.21 eV in HSE06 into 3.88 eV.", "The polarisations' onsets lie close together: their spread, from where one reaches 1 per μm to where all do, is 0.01 eV.", "Up to 11 eV, the mean ε₂, smoothed by 0.1 eV, has peaks of 7.3 at 6.3 eV and 9.6 at 7.9 eV.", "Without the coupling, by the same functional and shift, absorption would reach 1 per μm at 4.95 eV, which is 0.74 eV above its band gap of 4.21 eV; the index at 589 nm would be 2.10; the Abbe number would be 24.6; a film's efficiency would be 0.0%.", "The remaining notes are on the crystal's structure and ground state.", "The crystal's relaxation began in space group C2/m with 3 atoms in the primitive cell, and ended within 0.03 Å of the higher symmetry of space group R-3m."]}, "run_times": {"this_property": ["r²SCAN single point, 2 runs (3 atoms): 4 s (96 k-points) and 12 s (405 k-points) on 4 vCPUs (Intel Xeon).", "r²SCAN single point with band energies, 2 runs (3 atoms, 96 k-points): 7 s (bands at 40 k-points) and 12 s (bands at 162 k-points) on 4 vCPUs (Intel Xeon).", "HSE06 single point with band energies (3 atoms, 63 k-points, bands at 5 k-points): 15 s on 16 vCPUs (Intel Xeon).", "r²SCAN+SOC single point with band energies (3 atoms, 96 k-points, with a search for the band edges over many further k-points): 9 s on 16 vCPUs (Intel Xeon).", "r²SCAN+SOC single point with independent-particle optics (3 atoms, 144 k-points, 9,216-point k-mesh for the optics, 82 bands): 4.0 min on 16 vCPUs (Intel Xeon).", "r²SCAN single point with independent-particle optics (3 atoms, 144 k-points, 9,216-point k-mesh for the optics, 41 bands): 38 s on 16 vCPUs (Intel Xeon).", "r²SCAN single point with independent-particle optics (3 atoms, 192 k-points, 48-point k-mesh for the optics, 41 bands, k·p interpolation between the k-points): 42 s on 4 vCPUs (Intel Xeon).", "Together these used 86 vCPU-minutes."]}}